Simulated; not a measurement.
{"formula": "C6H6ClO2PSn", "space_group": "P-1", "property": "band gap", "method": {"name": "HSE06, without phonons or spin–orbit coupling, but for the values that name the coupling", "program": "dft"}, "notes": ["HSE06's band edges were sought on its k-mesh, at points where the ground state's bands lie at or near their edges, and where its own levels pointed to a narrower gap. So a place that symmetry doesn't fix is usually taken from those bands, and is only rough.", "The change that spin–orbit coupling makes to the gap is from HSE06 made self-consistent with it.", "Coordinates of k are in the reciprocal axes of the conventional cell."], "values": {"band_gap_eV": 4.55, "gap_type": "indirect", "valence_top_at": "zone-boundary point k = (0, 0.5, −0.5)", "conduction_bottom_at": "near k = (0.41, −0.59, 0.08)", "least_direct_gap_eV": 4.64, "least_direct_gap_at": "near k = (0.38, −0.64, 0.16)", "band_gap_with_spin_orbit_eV": 4.55, "least_direct_gap_with_spin_orbit_eV": 4.64}, "structure": {"cell": {"a": 5.451, "b": 8.597, "c": 9.201, "alpha": 102.98, "beta": 95.19, "gamma": 99.39}, "sites": [["Sn", "2i", 0.2194, 0.3175, 0.078], ["H", "2i", 0.1009, 0.6379, 0.5839], ["H", "2i", 0.0899, -0.0146, 0.3751], ["H", "2i", 0.2019, 0.237, 0.5821], ["H", "2i", 0.2085, 0.8927, 0.7873], ["H", "2i", 0.3285, 0.7182, 0.1994], ["H", "2i", 0.398, 0.5753, 0.3992], ["C", "2i", 0.2683, 0.0671, 0.3855], ["C", "2i", 0.2767, 0.7211, 0.5916], ["C", "2i", 0.3356, 0.8632, 0.7056], ["C", "2i", 0.3296, 0.208, 0.5006], ["C", "2i", 0.4361, 0.0311, 0.2823], ["C", "2i", 0.4434, 0.686, 0.4884], ["P", "2i", 0.3542, 0.851, 0.1326], ["O", "2i", 0.0989, 0.8519, 0.0512], ["O", "2i", 0.4289, 0.1552, 0.9597], ["Cl", "2i", 0.2219, 0.4619, 0.8646]], "relaxed_in": "r²SCAN+rVV10", "starting_structure": "a measured one from the Crystallography Open Database"}, "ground_state": {"method": "r²SCAN+rVV10", "program": "dft", "energy_above_hull_meV_per_atom": 126, "band_gap_eV": 3.85, "band_gap_with_spin_orbit_eV": 3.85, "magnetic_order": "none"}, "notes_on_the_results": {"notes": ["The remaining notes are on the crystal's structure and ground state.", "Its volume ends 5% smaller than in the measured structure from which it began. The calculation leaves out thermal and zero-point expansion."], "on_the_method": {"known_error": "In our tests on crystals other than halides to which it gave 4 to 6 eV, HSE06 missed 14 measured band gaps by 0.4 eV on average, nearly always too narrow, and 28 edges of absorption by as much, either way."}}, "run_times": {"this_property": ["HSE06 single point with band energies, 2 runs (34 atoms, 12 k-points): 26 s (bands at 6 k-points) and 26 s (bands at 3 k-points) on 16 vCPUs (AMD EPYC).", "HSE06+SOC single point with band energies (34 atoms, 12 k-points, bands at 3 k-points): 1.7 min on 32 vCPUs (AMD EPYC).", "Together these used 67 vCPU-minutes."]}}